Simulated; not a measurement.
{"formula": "TiCr2", "space_group": "P6_3/mmc", "property": "a calculation that gave no result", "of": "the elastic constants, and the bulk, shear and Young's moduli", "method": {"name": "small strains, starting from the crystal as relaxed in SCAN", "program": "VASP 6.6.1", "in_general": "The cell is strained slightly along each independent direction, its atoms are relaxed, and the elastic constants are read from the stresses, in the ground state's own method and magnetic order. The moduli are Hill's means for a dense polycrystal at 0 K. They say how a perfect crystal gives at first, and nothing of when it yields or breaks. Our DFT code, VASP or ABINIT gives the forces and stresses, and our own scripts fit the constants to them. Outside our DFT code they also relax the atoms, and they correct VASP's stress for its cutoff."}, "notes": ["Its times may leave out other runs that it had begun."], "structure": {"cell": {"a": 4.84, "c": 7.766}, "sites": [["Ti", "4f", "1/3", "2/3", 0.0603], ["Cr", "2a", 0, 0, 0], ["Cr", "6h", 0.8302, 0.6604, 0.25]], "relaxed_in": "SCAN", "starting_structure": "a measured one from the Crystallography Open Database"}, "notes_on_the_results": {"notes": ["It was stopped before it finished."]}, "run_times": {"this_calculation": ["The learned potential PET-OMat, finite-difference Hessian to precondition DFT's relaxation, 2 runs (24 atoms): 10 s each on 4 vCPUs.", "VASP, SCAN relaxation, 2 runs (24 atoms, 160 k-points, spin-polarised): 8.7 h (7 steps) and 12 h (13 steps) on 32 vCPUs (AMD EPYC).", "Together these used 674 vCPU-hours."]}}